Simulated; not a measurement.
{"formula": "Na2Nb3Cl9", "space_group": "C2/m", "property": "electric field gradients and quadrupole couplings", "method": {"name": "r²SCAN", "program": "dft", "known_error": "In our tests on 74 crystals, 83 quadrupole couplings of various elements lay typically 10% from the measured ones, and within 25% four times in five, though small ones can be far off."}, "notes": ["The gradients are for atoms at rest. Vzz is the tensor's principal value of largest size. A coupling is the size of eQVzz/h, for the isotope's tabulated quadrupole moment Q (Stone, IAEA, INDC(NDS)-0833, 2021). A site's number counts its element's sites in the structure's order.", "The remaining notes are on the crystal's structure and ground state.", "The gap of a halide in r²SCAN is typically 25 to 35% too narrow, by our tests."], "values": {"sites": {"Na": {"Vzz_1e21_V_per_m2": -0.58, "asymmetry": 0.7, "isotope": "23Na", "quadrupole_coupling_size_MHz": 1.45, "highest_NQR_line_MHz": 0.783}, "Nb1": {"Vzz_1e21_V_per_m2": -8.91, "asymmetry": 0.04, "isotope": "93Nb", "quadrupole_coupling_size_MHz": 68.9, "highest_NQR_line_MHz": 11.5}, "Nb2": {"Vzz_1e21_V_per_m2": -6.92, "asymmetry": 0.15, "isotope": "93Nb", "quadrupole_coupling_size_MHz": 53.6, "highest_NQR_line_MHz": 8.91}, "Cl1": {"Vzz_1e21_V_per_m2": -8.85, "asymmetry": 0.58, "Vzz_axis": "at 88° to its shortest bond (to Nb)", "isotope": "35Cl", "quadrupole_coupling_size_MHz": 17.5, "highest_NQR_line_MHz": 9.23}, "Cl2": {"Vzz_1e21_V_per_m2": -8.9, "asymmetry": 0.62, "Vzz_axis": "at 89° to its shortest bond (to Nb)", "isotope": "35Cl", "quadrupole_coupling_size_MHz": 17.6, "highest_NQR_line_MHz": 9.33}, "Cl3": {"Vzz_1e21_V_per_m2": 9.61, "asymmetry": 0.77, "Vzz_axis": "towards a neighbouring Nb", "isotope": "35Cl", "quadrupole_coupling_size_MHz": 19.0, "highest_NQR_line_MHz": 10.4}, "Cl4": {"Vzz_1e21_V_per_m2": -8.77, "asymmetry": 0.57, "Vzz_axis": "at 89° to its shortest bond (to Nb)", "isotope": "35Cl", "quadrupole_coupling_size_MHz": 17.3, "highest_NQR_line_MHz": 9.13}, "Cl5": {"Vzz_1e21_V_per_m2": -8.85, "asymmetry": 0.58, "Vzz_axis": "at 87° to its shortest bond (to Nb)", "isotope": "35Cl", "quadrupole_coupling_size_MHz": 17.5, "highest_NQR_line_MHz": 9.23}, "Cl6": {"Vzz_1e21_V_per_m2": 7.75, "asymmetry": 0.4, "Vzz_axis": "towards a neighbouring Nb", "isotope": "35Cl", "quadrupole_coupling_size_MHz": 15.3, "highest_NQR_line_MHz": 7.86}}}, "structure": {"cell": {"a": 9.523, "b": 16.133, "c": 9.364, "beta": 113.38}, "sites": [["Na", "8j", 0.1158, 0.1608, 0.35], ["Nb", "4i", 0.3639, 0, 0.1266], ["Nb", "8j", 0.1361, 0.4101, 0.1442], ["Cl", "4g", 0, 0.287, 0], ["Cl", "4i", 0.1748, 0, 0.6606], ["Cl", "4i", 0.193, 0, 0.2867], ["Cl", "8j", 0.0032, 0.394, 0.3192], ["Cl", "8j", 0.1793, 0.1074, 0.9779], ["Cl", "8j", 0.1887, 0.2049, 0.6643]], "relaxed_in": "r²SCAN", "starting_structure": "a calculated one from the Materials Cloud three-dimensional crystals database, as copied in the data set Massive Atomic Diversity"}, "ground_state": {"method": "r²SCAN", "program": "dft", "energy_above_hull_meV_per_atom": 4, "magnetic_order": "none"}, "notes_on_the_results": {"notes": ["By Löwdin's projections, Cl1's p orbital along the axis of Vzz holds 1.88 electrons, and the two across it 1.73 each on average; Cl2's p orbital along the axis of Vzz holds 1.88 electrons, and the two across it 1.73 each on average; Cl3's p orbital along the axis of Vzz holds 1.76 electrons, and the two across it 1.94 each on average. These counts move charge from anions to cations, so they compare only between sites with like neighbours, and to about 0.03 electron. In our tests an imbalance of under 0.2 electron followed the gradient poorly."]}, "run_times": {"this_property": ["r²SCAN single point with electric field gradients (28 atoms, 4×4×4 k-mesh): 13 s on 16 vCPUs (AMD EPYC).", "r²SCAN single point (28 atoms, 4×4×4 k-mesh): 23 s on 16 vCPUs (AMD EPYC).", "Together these used 9.6 vCPU-minutes."]}}